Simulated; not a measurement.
{"formula": "Ni0.5Fe0.5TiO3", "space_group": "R-3", "property": "random alloy", "of": {"alloy": "Ni1-xFexTiO3", "x": 0.5}, "method": {"name": "r²SCAN+U (U = 2.5 eV on Fe, 2.4 eV on Ni and 1.4 eV on Ti) on a special quasirandom cell of 80 atoms, at 0 K and without the entropy of mixing; the gap is HSE06's without spin–orbit coupling, from that cell's highest filled level to its lowest empty one", "program": "The DFT code, and icet 4.0 for the arrangement", "known_error": "In our tests on 44 magnetic insulators of 3d metals, HSE06 missed the measured gap, mostly an edge of absorption, by 0.7 eV on average, and was usually too wide."}, "notes": ["The gap is that of one small arrangement, whose outermost levels may lie on a few atoms, so it can differ in a larger cell.", "r²SCAN+U can choose the wrong magnetic order for an end member, or give one to a crystal that really has none.", "The distances are means over each shared site's 6 nearest atoms.", "The formation energy is relative to Fe's fitted energy, Ni's fitted energy, Ti's fitted energy and O₂'s fitted energy.", "The TiO₂ on the hull lies 8 meV per atom below its usual form, which is in space group P4_2/mnm (COD 9001681)."], "caution": "Some of these results are doubtful; see the notes after them.", "values": {"band_gap_eV": 2.3, "mixing_energy_meV_per_atom": 3.1, "interaction_parameter_eV_per_shared_site": 0.063, "formation_energy_eV_per_atom": -2.535, "net_spin_moment_μB_per_atom": 0.0, "mean_sizes_of_spin_moments_in_atomic_spheres_μB": {"Fe": 3.41, "Ni": 1.7}, "density_g_per_cm3": 4.9, "volume_Å3_per_atom": 10.37, "volume_above_vegards_law_percent": 0.0, "mean_nearest_neighbour_distances_Å": {"Ni–O": 2.09, "Fe–O": 2.13}}, "structure": {"cell": {"a": 5.071, "c": 13.969}, "sites": [[{"Ni": 0.5, "Fe": 0.5}, "6c", 0, 0, 0.1473], ["Ti", "6c", 0, 0, 0.3551], ["O", "18f", 0.0195, 0.7043, 0.2543]], "relaxed_in": "r²SCAN+U", "starting_structure": "one between the relaxed NiTiO3 and FeTiO3, both begun in the structure of NiTiO3, which is a measured one from the Crystallography Open Database"}, "ground_state": {"method": "r²SCAN+U", "program": "dft", "energy_above_hull_meV_per_atom": 5}, "notes_on_the_results": {"notes": ["Those differ slightly, which adds to the error of any difference between the runs, and can by itself fail a check.", "The cell's spins were started in the antiferromagnetic order that was found for FeTiO3, with its ions' orbitals filled as in the end members. No other start was tried, so a lower state may exist, and a real alloy's spins may be disordered. The mixing energy is taken from each end member's own lowest state, which for NiTiO3 is antiferromagnetic.", "The structure is the supercell's average, in NiTiO3's symmetry, and the atoms lie up to 0.07 Å from its sites. A learned potential took the relaxation's first steps, and DFT finished it.", "The lowest calculated mixture of competing phases rests on the fitted energy of Ni, with which that metal's compounds are usually off by 0.1 eV for each of its atoms, and seldom by over 0.3. Alloys and other metal-rich compounds of Ni are left out in r²SCAN+U, and one of them might lower the mixture."]}, "run_times": {"this_property": ["r²SCAN+U single point, 8 runs: from 5 s (10 atoms, 98 k-points, spin-polarised) to 11 s (20 atoms, 49 k-points, spin-polarised, light settings) on 4 vCPUs, summing to 67 s.", "r²SCAN+U single point, 7 runs (spin-polarised): from 6 s (20 atoms, 64 k-points, light settings) to 9 s (10 atoms, 8×8×8 k-mesh) on 16 vCPUs, summing to 54 s.", "r²SCAN+U relaxation (10 atoms, 98 k-points, spin-polarised, 7 steps): 17 s on 4 vCPUs (Intel Xeon Platinum 8488C).", "r²SCAN+U single point with band energies (20 atoms, 256 k-points, bands at 46 k-points, spin-polarised): 12 s on 16 vCPUs (AMD EPYC).", "r²SCAN+U single point with band energies, 2 runs (20 atoms, 256 k-points, spin-polarised): 3 s (bands at 31 k-points) and 3 s (bands at 30 k-points) on one H100 GPU.", "The learned potential PET-OMat, first guess at the structure, which DFT may not use (10 atoms): 6 s on 4 vCPUs (AMD EPYC).", "r²SCAN+U single point (10 atoms, 98 k-points, spin-polarised): 28 s on 4 vCPUs (Intel Xeon).", "r²SCAN+U search for the lowest filling of the orbitals, 3 runs (spin-polarised, light settings): from 81 s (20 atoms, 18 k-points) to 7.2 min (10 atoms, 25 k-points) on 4 vCPUs (Intel Xeon), summing to 13 min.", "r²SCAN+U single point, 14 runs: from 14 s (10 atoms, 100 k-points, light settings) to 2.0 min (10 atoms, 100 k-points, spin-polarised) on 4 vCPUs (Intel Xeon), summing to 12 min.", "r²SCAN+U single point, 16 runs (spin-polarised): from 13 s (20 atoms, 40 k-points, light settings) to 29 min (80 atoms, 48 k-points) on 16 vCPUs (Intel Xeon), summing to 50 min.", "r²SCAN+U relaxation, 7 runs (spin-polarised): from 55 s (10 atoms, 100 k-points, 9 steps) to 4.3 min (80 atoms, 12 k-points, 3 steps) on 16 vCPUs (Intel Xeon), summing to 13 min.", "r²SCAN+U single point with band energies, 5 runs (spin-polarised): from 23 s (20 atoms, 192 k-points, bands at 44 k-points) to 15 min (40 atoms, 96 k-points, bands at 23 k-points) on 16 vCPUs, summing to 36 min.", "The learned potential PET-OMat, relaxations of the shaken end members, with the choice of their supercell (80 atoms): 37 s on 4 vCPUs (AMD EPYC).", "icet and the learned potential PET-OMat, search for a special quasirandom structure, and its relaxation to start DFT from (80 atoms): 52 s on 4 vCPUs (AMD EPYC).", "r²SCAN+U relaxation, unconverged, 2 runs (80 atoms, 12 k-points, spin-polarised, 6 steps): 7.8 to 14 min each on 16 vCPUs.", "HSE06 single point with band energies (40 atoms, 16 k-points, bands at 2 k-points, spin-polarised): 3.8 min on 16 vCPUs (Intel Xeon).", "Together these used 35 vCPU-hours and 6 s of an H100.", "Its runs, timed or not, include those on its pure end members."]}}